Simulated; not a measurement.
{"formula": "ZnP2", "space_group": "P4_32_12", "property": "point defect", "of": {"defect": "As on P's site", "site": ["P", "8b", 0.1808, 0.6967, 0.441]}, "method": {"name": "HSE06 supercell at one k-point, with the atoms held where r²SCAN left them after a search in PBEsol, and corrected for its size", "program": "VASP 6.6.1, with our DFT code for the band gap and the permittivities, and pydefect 0.10.1 for the correction", "known_error": "This sort of defect wasn't checked systematically, but donors' levels deeper than 0.1 eV were 0.3 eV from measured ones on average, and anion vacancies' 0.5 eV."}, "notes": ["VASP then ran HSE06 on one of the defect's structures and on the perfect cell, with the atoms held. Those are the states that were stable in r²SCAN or might become so, and the hybrid hasn't tested any other charge. The valence-band top is the perfect cell's highest level, moved by r²SCAN's step from its k-point to the true top, and the gap of 2.1 eV is HSE06's by our DFT code.", "An electron that might trap itself beside it wasn't sought. Only the nearest neighbours are listed, so longer bonds may be left out.", "The remaining notes are on the crystal's structure and ground state.", "The gap in r²SCAN is typically 20 to 30% too narrow, by our tests."], "values": {"host_band_gap_eV": 2.15, "stable_charges": [0], "transition_levels": []}, "structure": {"cell": {"a": 5.059, "c": 18.432}, "sites": [["Zn", "8b", 0.1374, 0.3457, 0.1991], ["P", "8b", 0.0087, 0.0178, 0.374], ["P", "8b", 0.1808, 0.6967, 0.441]], "relaxed_in": "r²SCAN", "starting_structure": "a measured one from the Crystallography Open Database"}, "ground_state": {"method": "r²SCAN", "program": "our DFT code", "energy_above_hull_meV_per_atom": 0, "magnetic_order": "none"}, "notes_on_the_results": {"notes": ["Charges from +2 to −2 were calculated, in a supercell of 96 atoms whose images lie 10.1 Å apart. There, at one mean-value k-point, away from Γ, VASP relaxed 14 defect structures with PBEsol, and then, with r²SCAN, the best at each charge that the defect held. A relaxation stops, often at its first step in the second functional, once it is predicted to gain under 4 meV more in the first or 8 meV in the second, and that gain is counted. One that runs out of steps may have up to 50 meV left. The size correction (after Kumagai and Oba) uses a static permittivity of 9.5 to 10.2 by axis. Of two sites it is on the one that is lowest at a charge of 0, by 0.03 eV in PBEsol. Its other charges were started only there, and on another site its levels may differ.", "The defect is neutral at every Fermi level, with no level found in the gap. No positive state was found to be stable in the gap. No negative state was found to be stable in the gap.", "Counting from the valence-band top, the study from r²SCAN's energies, in the same gap, has no level in the gap.", "At a charge of 0, it has 2 P at 2.28 to 2.32 Å and 2 Zn at 2.42 to 2.47 Å, where P had 2 P at 2.17 to 2.22 Å and 2 Zn at 2.35 to 2.40 Å."]}, "run_times": {"this_property": ["Our DFT code, r²SCAN single point (24 atoms, 32 k-points): 16 s on 4 vCPUs (AMD EPYC).", "Our DFT code, HSE06 single point with band energies (24 atoms, 36 k-points, bands at 1 k-point): 2.8 min on 16 vCPUs (AMD EPYC).", "Our DFT code, r²SCAN single point with band energies (24 atoms, 36 k-points, bands at 4 k-points): 17 s on 4 vCPUs (AMD EPYC).", "Our DFT code, r²SCAN DFPT Γ-point phonons, permittivity and Born charges with their ground state (24 atoms, 32 k-points, further k-points of its own for the field's response): 2.4 min on 16 vCPUs (AMD EPYC).", "pydefect, finite-size charge corrections, 12 runs: 2 to 4 s each on 4 vCPUs, summing to 29 s.", "Its runs, timed or not, include those on the perfect crystal, and the semilocal search for the defect's structures."]}}